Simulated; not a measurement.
{"formula": "Na2MgHf2S6", "space_group": "C2/m", "property": "band gap under pressure", "method": {"name": "r²SCAN, from cells of slightly less and more volume with the shape and atoms relaxed, at 0 K", "program": "dft", "known_error": "In our tests of r²SCAN on nine mostly stiff crystals without moments, the gap's dE/d ln V was on average 1.0 eV from the measured one and its dE/dP 7 meV per GPa, though a soft crystal's error per GPa can be many times that."}, "notes": ["The slopes leave out spin–orbit coupling, which can change them.", "The remaining notes are on the crystal's structure and ground state.", "The gap in r²SCAN is typically 20 to 30% too narrow, by our tests."], "structure": {"cell": {"a": 6.391, "b": 11.158, "c": 7.011, "beta": 107.39}, "sites": [["Na", "4g", 0, 0.1639, 0], ["Mg", "2c", 0, 0, 0.5], ["Hf", "4h", 0, 0.3337, 0.5], ["S", "4i", 0.2696, 0, 0.2874], ["S", "8j", 0.2405, 0.1719, 0.7142]], "relaxed_in": "r²SCAN", "starting_structure": "a calculated one from the Alexandria database"}, "values": {"gap_slope_with_pressure_meV_per_GPa": -50.8, "gap_slope_with_log_volume_eV": 2.12, "least_direct_gap_slope_with_log_volume_eV": 1.51, "hydrostatic_bulk_modulus_GPa": 41.7}, "ground_state": {"method": "r²SCAN", "program": "dft", "energy_above_hull_meV_per_atom": 0, "band_gap_eV": 2.12, "band_gap_with_spin_orbit_eV": 2.07, "magnetic_order": "none"}, "notes_on_the_results": {"notes": ["With 2% less and more volume (steps of 0.02 in ln V), and the shape and atoms relaxed, the pressure changes by +0.88 and −0.79 GPa, which is a bulk modulus of 41.7 GPa. Each 1% of volume changes a by 0.18%, b by 0.24% and c by 0.54%, and the angles too.", "The r²SCAN gap changes by −43 meV when squeezed and by +42 meV when stretched, so dE/d ln V is 2.12 eV and dE/dP is −50.8 meV per GPa.", "The least direct gap changes by −31 meV when squeezed and by +30 meV when stretched, so its dE/d ln V is 1.51 eV and its dE/dP is −36.2 meV per GPa."]}, "run_times": {"this_property": ["r²SCAN relaxation in a fixed cell, 7 runs (11 atoms, 180 k-points): from 7 s (2 steps) to 27 s (4 steps) on 16 vCPUs, summing to 1.8 min.", "r²SCAN single point with band energies, 3 runs (11 atoms, 36 k-points, bands at 58 k-points): 12 to 37 s each on 4 vCPUs (Intel Xeon), summing to 74 s.", "Together these used 33 vCPU-minutes."]}}